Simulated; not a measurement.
{"formula": "Ti3SiC2", "space_group": "P6_3/mmc", "property": "relaxed structure and ground state", "method": {"name": "r²SCAN", "program": "dft", "in_general": "The crystal is relaxed with density functional theory in a plane-wave PAW code, using r²SCAN, a meta-GGA functional, with spin. DFT starts from a learned potential's guess (PET-MAD or PET-OMat) where that lies near the starting structure, and from the starting structure too where the guess goes far. A few collinear magnetic orders are tried wherever a moment survives, and the relaxation keeps the starting symmetry unless such an order lowers it. All this is at 0 K, for perfectly ordered crystals, without zero-point energy, spin–orbit coupling, a Hubbard U or long-range dispersion forces."}, "structure": {"cell": {"a": 3.067, "c": 17.68}, "sites": [["Ti", "2a", 0, 0, 0], ["Ti", "4f", "1/3", "2/3", 0.1349], ["Si", "2b", 0, 0, 0.25], ["C", "4f", "1/3", "2/3", 0.5725]], "relaxed_in": "r²SCAN", "starting_structure": "a measured one from the Crystallography Open Database", "before_relaxation": {"space_group": "P6_3/mmc", "cell": {"a": 3.058, "c": 17.623}, "sites": [["Ti", "2a", 0, 0, 0], ["Ti", "4f", "1/3", "2/3", 0.1355], ["Si", "2b", 0, 0, 0.25], ["C", "4f", "1/3", "2/3", 0.5722]]}}, "values": {"volume_Å3_per_atom": 12.01, "density_g_per_cm3": 4.51, "formation_energy_eV_per_atom": -0.928, "cohesive_energy_eV_per_atom": 6.59, "band_gap_eV": 0.0, "magnetic_order": "none"}, "measured": ["Measured at an unlisted temperature: a = 3.058 Å and c = 17.623 Å (Kisi et al., Journal of Physics and Chemistry of Solids, 1998; COD 9009647). The relaxed volume is 0.9% larger. In the measured cell, the relaxed fractional coordinates put every atom within 0.02 Å of its measured place."], "notes_on_the_results": {"notes": ["Relaxed Ti₃SiC₂: space group P6_3/mmc, 12 atoms in the primitive cell, 12.01 Å³ per atom, 4.51 g/cm³", "Neighbours: Ti1 has 6 C at 2.19 Å and 12 Ti (6 at 2.97 and 6 at 3.07 Å) [TiC₆ octahedron]. Ti2 has 3 C at 2.09 Å, 3 Si at 2.70 Å and 9 Ti (3 at 2.97 and 6 at 3.07 Å). Si has 6 Ti at 2.70 Å. C has 6 Ti (3 at 2.09 and 3 at 2.19 Å) [CTi₆ octahedron, angles 88 to 95°]. The shortest Si–Si distance is 3.07 Å.", "Formation energy: −0.928 eV per atom, from ω-Ti (space group P6/mmm, lower in r²SCAN than its usual form), Si (space group Fd-3m) and graphite (space group P6_3/mmc).", "Magnetism: no moments. No lower state came from starting with parallel spins.", "Band gap (r²SCAN): none, so it is a metal. The density of states at the Fermi level, averaged over about 0.1 eV, is 0.36 per eV per atom."]}, "run_times": {"this_calculation": ["r²SCAN single point, 5 runs (12 atoms): from 5 s (288 k-points, light settings) to 25 s (288 k-points, spin-polarised, light settings) on 4 vCPUs (Intel Xeon), summing to 69 s.", "r²SCAN relaxation (12 atoms, 432 k-points, 6 steps): 11 s on 16 vCPUs (Intel Xeon).", "r²SCAN single point with band energies (12 atoms, 507 k-points, bands at 153 k-points): 5 s on 16 vCPUs (Intel Xeon).", "Together these used 8.9 vCPU-minutes."]}}